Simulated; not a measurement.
{"formula": "Ba2PrSbO6", "space_group": "R-3", "property": "Bader charges", "method": {"name": "r²SCAN, with Bader's analysis of the density", "program": "our DFT code", "known_error": "In our tests on ten compounds of lanthanides with 4f in the core, our DFT code's charge on the lanthanide was 0.03 to 0.08 e higher than VASP's, and no other element's differed by more."}, "notes": ["A Bader charge is not an oxidation state: in a salt it's usually smaller, and in an alloy it also counts how the atoms share the space.", "Our own script averages the atoms' charges, and gives any maximum of the density on a bond between two like atoms of a non-metal or metalloid to those atoms.", "The values leave out spin–orbit coupling.", "The remaining notes are on the crystal's structure and ground state.", "Pr is calculated as trivalent, with its 4f electrons held in the core, so their moment and levels are left out. Its PAW file is pslibrary's, regenerated with an added f projector that was set by agreement with VASP.", "Pr's filled 4f level can really lie above the anions' bands, and narrow the gap greatly.", "The gap in r²SCAN is usually too narrow, unless a real 4f level lies inside it.", "The ground state's values with spin–orbit coupling are our DFT code's without it, plus the changes that VASP finds in r²SCAN, since our DFT code can't add it with our PAW files that hold 4f electrons in the core."], "values": {"mean_charges_e": {"Ba": 1.58, "Pr": 2.18, "Sb": 3.04, "O": -1.4}, "mean_basin_volumes_Å3": {"Ba": 23.7, "Pr": 16.4, "Sb": 8.9, "O": 14.6}}, "structure": {"cell": {"a": 6.116, "c": 14.831}, "sites": [["Ba", "6c", 0, 0, 0.2514], ["Pr", "3a", 0, 0, 0], ["Sb", "3b", 0, 0, 0.5], ["O", "18f", 0.0296, 0.4686, 0.2441]], "relaxed_in": "r²SCAN", "starting_structure": "a calculated one from the Materials Project"}, "ground_state": {"method": "r²SCAN", "program": "our DFT code", "energy_above_hull_meV_per_atom": 0, "magnetic_order_without_4f_moments": "none"}, "run_times": {"this_property": ["Our DFT code, r²SCAN single point with Bader charges (10 atoms, 6×6×6 k-mesh): 12 s on 4 vCPUs (AMD EPYC)."]}}